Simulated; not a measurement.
{"formula": "ZrSeS", "space_group": "P3m1", "property": "the gap's shift by zero-point motion and by warming, and its slope", "method": {"name": "the gap with temperature, starting from the crystal as relaxed in r²SCAN+rVV10", "program": "VASP 6.6.1; our DFT code; the learned potential PET-OMAD", "settings": {"functional": "r2SCAN"}, "run_in": "r²SCAN", "in_general": "Second-order perturbation theory (Allen, Heine and Cardona, non-adiabatic) shifts the ground state's band edges by PBEsol's or r²SCAN's harmonic phonons, corrected for long polar waves. Thermal expansion comes from a learned potential, which relaxes the crystal itself, and its effect from the ground state's method. Anharmonicity, spin–orbit coupling and excitons are omitted. PBE's zero-point shifts mostly lie within 25% of measured ones (Miglio and others, 2020), and slopes are usually too gentle. A run that names no functional takes r²SCAN where the tool allows that for the crystal, and otherwise PBEsol. In our tests on 15 crystals, r²SCAN's zero-point shifts were 40% over measured ones at the median. PBEsol's shifts are ABINIT's or Quantum ESPRESSO 7.5's, with our own pseudopotentials. r²SCAN's are VASP's, from displaced supercells. Our scripts join the sums and work out α, the expansion, supercells' force constants and, outside ABINIT, the longest waves.", "caveats": ["Real crystals have S and Se mixed at random. This is an ordered model, with S on one side of each layer and Se on the other."]}, "values": {"zero-point_shift_of_the_gap_with_r²SCAN's_phonons_in_meV": null, "shift_of_the_gap_at_300_K_from_the_static_crystal's_with_r²SCAN's_phonons_in_meV": null, "change_of_the_gap_with_temperature_near_300_K_with_r²SCAN's_phonons_in_meV/K": null, "change_of_the_gap_with_temperature_near_300_K_at_a_fixed_lattice_with_r²SCAN's_phonons_in_meV/K": -0.181, "zero-point_shift_of_the_gap_at_a_fixed_lattice_with_r²SCAN's_phonons_in_meV": -75, "shift_of_the_gap_at_300_K_at_a_fixed_lattice_with_r²SCAN's_phonons_in_meV": -100, "band_gap_at_300_K_with_r²SCAN's_phonons_in_eV": null, "Fröhlich_coupling_α_of_the_more_strongly_coupled_carrier_with_r²SCAN's_phonons": 1.3}, "structure": {"cell": {"a": 3.731, "c": 6.029}, "sites": [["Zr", "1a", 0, 0, 0], ["Se", "1b", "1/3", "2/3", 0.2686], ["S", "1c", "2/3", "1/3", 0.7697]], "relaxed_in": "r²SCAN+rVV10", "starting_structure": "a calculated one from the Materials Project"}, "notes_on_the_results": {"notes": ["The gap with temperature, by the non-adiabatic theory of Allen, Heine and Cardona in VASP, with r²SCAN's electrons and harmonic phonons in the ground state's own cell. Between the ground state's band edges this calculation has a gap of 0.93 eV.", "At a fixed lattice, zero-point motion moves the valence edge (at Γ) by +33 meV and the conduction edge (at L) by −42, and so the gap by −75. At 300 K these are +48, −53 and −100 meV.", "For comparison, the long-range field of polar phonons alone would bind a hole by 34 meV (α = 1.1, with ⟨√m⟩² = 0.55 electron masses), and an electron by 41 meV (α = 1.3, with ⟨√m⟩² = 0.8 electron masses). That is Fröhlich's αħω, with ε∞ = 9.5, ε₀ = 31.4 and a mean polar phonon of 32 meV. The Born charges and ε∞ are by perturbation theory in our DFT code, with r²SCAN.", "The phonons' mean energy is 23 meV. The atoms' root mean square displacements along one axis at 0 and 300 K are, in pm: S 5.0 and 9.6; Se 4.2 and 9.6; Zr 4.2 and 10.3.", "The thermal expansion is by the quasi-harmonic approximation to first order, in the learned potential PET-OMAD, on a structure that the potential relaxed and DFT didn't. Put on the ground state's own cell, it changes the volume by +0.46% at 0 K and +1.53% at 300 K, by which temperature it has changed a by +0.36% and c by +0.81%. In r²SCAN+rVV10 that moves the gap by +20 and +49 meV, with a slope of +0.114 meV/K near 300 K. That expansion may be far off, as the learned potential that gives it has no dispersion, which layers, chains and molecules need.", "At a fixed lattice, the gap changes by −0.181 meV/K near 300 K. With the expansion's +20 and +49 meV, its shifts at 0 and 300 K would be −54 and −51 meV, with a slope of −0.067 meV/K, but those totals count as no value.", "The phonons were calculated in one supercell, of 54 atoms and with one wave vector for its electrons, and interpolated to a mesh of 32×32×20, with a correction for longer polar waves. Halving that mesh moves the shifts at 0 and 300 K by 7 and 6 meV, and the slope by 0.07 meV/K, so they are rough. The sum's broadening, of 20 meV, makes the polar phonons' part of the slope a tenth or two too steep. The interpolation has the atoms' dipoles but not their quadrupoles, which overstates the piezoelectric coupling to sound, and can steepen the gap's fall by a few hundredths of a meV/K."]}, "run_times": {"this_calculation": ["Our DFT code, r²SCAN single point (3 atoms, 243 k-points): 8 s on 4 vCPUs (Intel Xeon).", "Our DFT code, r²SCAN DFPT permittivity and Born charges with their ground state (3 atoms, 243 k-points, 1,125-point k-mesh for the density and further k-points of its own for the field's response): 23 s on 4 vCPUs (AMD EPYC 9R05).", "The learned potential PET-OMAD, relaxation, and quasi-harmonic phonons in supercells (3-atom unit cell): 37 s on 4 vCPUs (AMD EPYC).", "Our DFT code, r²SCAN+rVV10 single point, 4 runs (3 atoms, 600 k-points): 11 s each on 4 vCPUs (Intel Xeon), summing to 44 s.", "Our DFT code, r²SCAN+rVV10 single point with band energies, 4 runs (3 atoms, bands at 38 k-points): from 7 s (144 k-points) to 8 s (375 k-points) on 4 vCPUs (Intel Xeon), summing to 31 s."]}}